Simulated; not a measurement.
{"formula": "Mg3HgTe4", "space_group": "P-43m", "property": "lattice thermal conductivity", "of": {"temperature_K": 600}, "method": {"name": "the phonons' Boltzmann equation with three-phonon, four-phonon and isotope scattering, and wave-like tunnelling between branches, on forces from r²SCAN+rVV10", "program": "The DFT code, phono3py 4.13 and FourPhonon 1.3, with our own scripts for the force constants", "known_error": "In our tests near 300 K, some in PBEsol, crystals that were too anharmonic for this method or had imaginary modes came out at 0.3 to 4 times the measured value."}, "notes": ["Mg and Hg are ordered here on sites with like surroundings, over which a real sample may mix them at random. The conductivity is the ordered model's. Scattering by disorder is left out, so the disordered alloy's may be several times lower, above all where it mixes unlike masses.", "Wavevectors q are in the reciprocal axes of the conventional cell.", "The values leave out spin–orbit coupling.", "The remaining notes are on the crystal's structure and ground state.", "The gap in r²SCAN+rVV10 is typically 20 to 30% too narrow, by our tests.", "With spin–orbit coupling a gap in r²SCAN+rVV10 is usually too narrow, so it needn't be nearer the real one than the gap without."], "caution": "Some of these results are doubtful; see the notes after them.", "values": {"conductivity_W_per_m_K": null}, "structure": {"cell": {"a": 6.459}, "sites": [["Mg", "3c", 0, 0.5, 0.5], ["Hg", "1a", 0, 0, 0], ["Te", "4e", 0.2538, 0.2538, 0.2538]], "relaxed_in": "r²SCAN+rVV10", "starting_structure": "a calculated one, made by putting other elements into a structure from the Materials Project or the Crystallography Open Database and relaxing it with the learned potential PET-OMat"}, "ground_state": {"method": "r²SCAN+rVV10", "program": "dft", "energy_above_hull_meV_per_atom": 10, "magnetic_order": "none"}, "notes_on_the_results": {"notes": ["The conductivity isn't settled, since in displacements as large as thermal motion's at 600 K the cubic forces are 34.3% of the harmonic ones, and we trust force constants of the lattice at rest only up to 30%. Its phonons' widths are on average 5.1% of their frequencies. The fitted force constants give no imaginary phonon.", "The solution itself came to 0.99 W/(m K), as a mean over directions. That and the figures below may be far off, and count as no values. In our tests, crystals that were too anharmonic mostly came out at 0.4 to 0.9 times their measured conductivities, but CuI at 4 times. The force constants were fitted to the forces in 78 randomly displaced supercells, with Born charges found by perturbation theory with r²SCAN.", "The heat capacity is 1.21 MJ/(m³ K). In displacements as large as classical thermal motion's, the cubic forces are 34% of the harmonic ones. The strongest bonds set that figure, which says little of a loosely held atom. Over all the modes, most of which carry little heat, the phonons' widths are on average 5.1% of their frequencies, and would be 2.6% without four-phonon scattering. Four-phonon collisions make 38% of the scattering of those that carry the heat.", "Half of the heat is carried by phonons below 33 cm⁻¹, and nine tenths below 78, in a spectrum that reaches 285 and whose widest gap runs from 135 to 234. Half is carried by free paths of over 8.3 nm, in modes that hold 2.3% of the heat capacity. Half is carried by phonons that are faster than 1.5 km/s, and half by those that live longer than 5.1 ps. These medians follow whichever modes still carry the heat, so more scattering can raise them.", "By frequency, in steps of 10 cm⁻¹ from zero, the shares of the heat are 16, 19, 14, 4, 12, 14, 9, 3, 3 and 2%, with 4% above 100. By branch, counted from the lowest at each wavevector, the first 6 carry 22, 18, 11, 2, 8 and 10%, and the other 18 together 30%.", "These are the 8 modes with the largest shares of the heat on this mesh of 1,331 wavevectors, each with its number of equivalent wavevectors, its frequency, speed and lifetime, and their joint share: branch 1 at q = (1/11, 0, 0), ×6, 9 cm⁻¹, 1.8 km/s, 140 ps, 6.2%; branch 2 at q = (1/11, 0, 0), ×6, 9 cm⁻¹, 1.8 km/s, 140 ps, 6.2%; branch 3 at q = (1/11, 0, 0), ×6, 15 cm⁻¹, 3.0 km/s, 35 ps, 4.6%; branch 1 at q = (1/11, 1/11, 0), ×12, 8 cm⁻¹, 1.2 km/s, 110 ps, 3.8%; branch 3 at q = (1/11, 1/11, 0), ×12, 22 cm⁻¹, 2.8 km/s, 16 ps, 3.1%; branch 1 at q = (2/11, 1/11, 0), ×24, 15 cm⁻¹, 1.6 km/s, 26 ps, 2.7%; branch 2 at q = (1/11, 1/11, 0), ×12, 14 cm⁻¹, 1.8 km/s, 28 ps, 2.4%; branch 1 at q = (2/11, 1/11, 1/11), ×24, 16 cm⁻¹, 1.4 km/s, 22 ps, 1.7%. The modes nearest Γ also stand for the longer waves that the mesh misses, so their shares, and those of the lowest frequencies, depend on the mesh. The four-phonon rates are sampled at random, so the lifetime and share of a mode that is scattered mostly that way can be far off.", "It would be 67% higher without four-phonon scattering, 1% higher with one isotope of each element, and 1% lower by relaxation times, which treat every collision as resisting the flow. Tunnelling between modes gives 12% of it, or 0.12 W/(m K), which is left out of the shares of the heat above. Our own correction for the longest sound waves, which phono3py's mesh samples poorly, gives 10% of the conductivity. In grains of 100 nm, whose walls scatter every phonon, it is 0.78 W/(m K), or 79% as much. Of the heat in those grains, tunnelling aside, half is carried below 46 cm⁻¹ and nine tenths below 83, and the lowest three branches carry 38%. Tunnelling isn't calculated again for the mean values without four-phonon scattering, with one isotope of each element and in grains, but is held at 0.12 W/(m K).", "By the fitted force constants, the lowest optical mode at Γ is 31 cm⁻¹, with 48% of its kinetic energy on Te and 43% on Hg; and the lowest mode of the waves that double the cell, at R, is 23 cm⁻¹, with 61% of its kinetic energy on Hg and 36% on Te. Under 40 cm⁻¹ the fit can be off by tens of cm⁻¹, and can hide a weak instability.", "At 600 K its phonons are strongly damped. Heat then also shifts their frequencies, which is left out, and can change the value by a third or more.", "A separate calculation of its harmonic spectrum, by frozen waves, found no imaginary mode at its own wavevectors."]}, "run_times": {"this_property": ["Drawing of randomly displaced supercells: 1 s on 4 vCPUs (AMD EPYC).", "r²SCAN+rVV10 single point, 58 runs: from 8 s (24 atoms, 12 k-points) to 21 s (40 atoms, 6 k-points) on 16 vCPUs, summing to 12 min.", "r²SCAN+rVV10 single point, 24 runs: from 13 s (24 atoms, 2×2×2 k-mesh) to 22 s (32 atoms, 4 k-points) on 4 vCPUs (AMD EPYC), summing to 7.3 min.", "r²SCAN DFPT permittivity and Born charges with their ground state (8 atoms, 54 k-points, further k-points of its own for the field's response): 50 s on 4 vCPUs (AMD EPYC).", "phono3py and FourPhonon, phonon Boltzmann transport with three-phonon scattering and randomly sampled four-phonon processes, after a fit of force constants to given forces (8 atoms, 1,331 three-phonon q-points): 68 s on 16 vCPUs (AMD EPYC).", "Together these used 4.2 vCPU-hours."]}}